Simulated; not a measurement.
{"formula": "W2Co5Ir", "space_group": "Amm2", "property": "magnetic moments under pressure", "method": {"name": "r²SCAN, from cells of slightly less and more volume with the shape and atoms relaxed, at 0 K", "program": "dft", "known_error": "In our tests of r²SCAN on three strongly magnetic metals, the net moment's fall with pressure was within 12% of the measured one in two of them, but three times too small in YFe₂, and in 29 crystals whose d ln m/d ln V was 1 or more, another meta-GGA found no magnetic order in half, and typically differed by a factor of two in the rest."}, "notes": ["The values leave out spin–orbit coupling.", "The remaining notes are on the crystal's structure and ground state.", "r²SCAN puts the magnetic metals Cr, Fe and Co too low in energy beside many of their compounds, so one that has been made can seem unstable, most of all where that element is among its competing phases.", "r²SCAN can give a metal moments that are too large, or that the real one lacks, and can choose the wrong order."], "values": {"log_moment_slope_with_log_volume": 3.35, "hydrostatic_bulk_modulus_GPa": 257}, "structure": {"cell": {"a": 4.176, "b": 5.241, "c": 8.851}, "sites": [["W", "2a", 0, 0, 0], ["W", "2b", 0.5, 0, 0.3283], ["Co", "2a", 0, 0, 0.4994], ["Co", "4d", 0, 0.2475, 0.2408], ["Co", "4e", 0.5, 0.2455, 0.5787], ["Ir", "2b", 0.5, 0, 0.822]], "relaxed_in": "r²SCAN", "starting_structure": "a calculated one from the Open Quantum Materials Database"}, "ground_state": {"method": "r²SCAN", "program": "dft", "energy_above_hull_meV_per_atom": 85, "magnetic_order": "antiferromagnetic"}, "notes_on_the_results": {"notes": ["With 2% less and more volume (steps of 0.02 in ln V), and the shape and atoms relaxed, in the same magnetic order, the pressure changes by +5.41 and −4.87 GPa, which is a bulk modulus of 257 GPa. Each 1% of volume changes a by 0.36%, b by 0.36% and c by 0.27%.", "The integral of the spin density's size, which is 0.86 μB per atom, changes by −6.77% when squeezed and by +6.64% when stretched, so d ln m/d ln V is 3.35."]}, "run_times": {"this_property": ["r²SCAN relaxation in a fixed cell, 6 runs (16 atoms, 448 k-points, spin-polarised): from 54 s (2 steps) to 1.7 min (4 steps) on 16 vCPUs, summing to 7.5 min."]}}